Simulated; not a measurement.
{"formula": "K3Cu8Se6", "space_group": "C2/m", "property": "relaxed structure and formation energy", "method": {"name": "r²SCAN", "program": "dft", "known_error": "On compounds other than oxides and halides in our tests, it missed measured formation enthalpies by 0.06 eV per atom and volumes by 1.6% on average. Its competing phases and elements may have used any of our builds. Put on one zero, their energies agreed within 0.13 meV per atom in nine of ten, but about one magnetic run in fifty ended in another state."}, "notes": ["The hull is built from a list of measured and predicted phases of these elements, in the same method. Most of those were relaxed by a learned potential and then loosely by DFT, which in a few left the potential's cell as it was.", "In our tests the cohesive energies of 22 transition metals missed by 0.4 eV per atom on average, and a compound carries its elements' errors in proportion.", "The states at the Fermi level are averaged over about 0.1 eV.", "A label such as K1 counts that element's sites, in the structure's order.", "The formation energy is relative to bcc K, fcc Cu and trigonal Se.", "Our list of phases has no other structure of this formula, so none was compared."], "structure": {"cell": {"a": 17.939, "b": 3.955, "c": 10.082, "beta": 105.69}, "sites": [["K", "2a", 0, 0, 0], ["K", "4i", 0.1901, 0, 0.2987], ["Cu", "4i", 0.0174, 0, 0.6364], ["Cu", "4i", 0.1979, 0, 0.9112], ["Cu", "4i", 0.3953, 0, 0.2183], ["Cu", "4i", 0.4217, 0, 0.4707], ["Se", "4i", 0.1566, 0, 0.6477], ["Se", "4i", 0.3413, 0, 0.9769], ["Se", "4i", 0.4612, 0, 0.7135]], "relaxed_in": "r²SCAN", "before_relaxation": {"source": "a measured one from the Crystallography Open Database", "space_group": "C2/m", "cell": {"a": 17.982, "b": 3.979, "c": 10.064, "beta": 103.43}, "sites": [["K", "2a", 0, 0, 0], ["K", "4i", 0.187, 0, 0.3032], ["Cu", "4i", 0.0227, 0, 0.6465], ["Cu", "4i", 0.2032, 0, 0.9255], ["Cu", "4i", 0.3864, 0, 0.2167], ["Cu", "4i", 0.4169, 0, 0.4717], ["Se", "4i", 0.1597, 0, 0.6426], ["Se", "4i", 0.3445, 0, 0.9767], ["Se", "4i", 0.4652, 0, 0.7106]]}}, "values": {"formation_energy_eV_per_atom": -0.558, "energy_above_hull_meV_per_atom": 14, "cohesive_energy_eV_per_atom": 3.43, "band_gap_eV": 0.0, "states_at_fermi_level_per_eV_per_atom": 0.33, "unenhanced_sommerfeld_coefficient_mJ_per_K2_per_mol_of_atoms": 0.77, "density_g_per_cm3": 5.3, "volume_Å3_per_atom": 20.25, "magnetic_order": "none", "dimensions_of_bonding": 3, "is_polar": false, "nearest_neighbours_Å": {"Cu–Se": 2.36, "K–Se": 3.31}, "neighbours": {"K1": "8 Se (4 at 3.41 and 4 at 3.42 Å) [KSe₈ cube]", "K2": "7 Se (2 at 3.31, 4 at 3.33 and 1 at 3.73 Å)", "Cu1": "3 Se (2 at 2.44 and 1 at 2.47 Å) and 7 Cu at 2.63 to 2.85 Å", "Cu2": "4 Se (2 at 2.47, 1 at 2.48 and 1 at 2.56 Å) and 4 Cu (2 at 2.69 and 2 at 2.97 Å) [CuSe₄ tetrahedron, angles 105 to 116°]", "Cu3": "4 Se (1 at 2.36, 1 at 2.48 and 2 at 2.70 Å) and 5 Cu (1 at 2.46, 2 at 2.69 and 2 at 2.70 Å) [CuSe₄ tetrahedron, uneven bonds, angles 94 to 114°]", "Cu4": "3 Se (1 at 2.36 and 2 at 2.53 Å) and 6 Cu at 2.46 to 2.85 Å [1 more Se at 3.16 Å]", "Se1": "6 Cu at 2.47 to 2.70 Å and 3 K (2 at 3.31 and 1 at 3.73 Å)", "Se2 and Se3": "4 Cu at 2.36 to 2.48 Å and 4 K at 3.33 to 3.42 Å"}, "shortest_distances_of_other_pairs_Å": {"K–Cu": 3.76, "K–K": 3.89}, "lowest_mixture_of_other_formulas": [{"formula": "KCu2Se2", "space_group": "I4/mmm", "share_of_atoms": 0.882, "formation_energy_eV_per_atom": -0.648, "structure_is_from": "the Materials Project"}, {"formula": "Cu", "share_of_atoms": 0.118}], "energy_above_that_mixture_meV_per_atom": 14}, "measured": ["Measured at 293 K: a = 17.982 Å, b = 3.979 Å, c = 10.064 Å and β = 103.43° (Näther et al., European Journal of Solid State and Inorganic Chemistry, 1998; COD 4030925). The relaxed volume is 1.7% smaller. In the measured cell, the relaxed fractional coordinates put every atom within 0.16 Å of its measured place.", "Measured: volume 20.26 Å³/atom (150 K, diffraction).", "Measured: volume 20.60 Å³/atom (293 K, diffraction)."], "notes_on_the_results": {"notes": ["DFT reaches this structure both by itself and after a learned potential has taken the relaxation's first steps. No distortion of lower symmetry was looked for, except any that an order of spins or orbitals brings, so the crystal may be unstable against one.", "Through its 3 to 4 Se, each Cu shares edges with 1 to 5 Cu, and corners with 6 to 11 Cu (Cu–Se–Cu 63 to 126°). That count leaves out K.", "The relaxed crystal is itself among the listed phases, one from the Materials Project, and the Materials Project or the COD lists a sample in its space group.", "No lower state came from starting with parallel spins."]}, "run_times": {"relaxation_and_ground_state": ["r²SCAN single point, 2 runs (17 atoms, 36 k-points, spin-polarised): 32 to 34 s each on 4 vCPUs (AMD EPYC).", "r²SCAN single point, 4 runs (17 atoms): from 10 s (120 k-points, light settings) to 25 s (300 k-points) on 16 vCPUs (AMD EPYC), summing to 75 s.", "r²SCAN relaxation, 2 runs (17 atoms, 5 steps): 13 s (60 k-points) and 23 s (120 k-points) on 16 vCPUs (AMD EPYC).", "r²SCAN single point with band energies (17 atoms, 144 k-points, bands at 204 k-points): 38 s on 16 vCPUs (AMD EPYC).", "Together these used 44 vCPU-minutes."]}}